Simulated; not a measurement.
{"formula": "Zn3Ga2Se6", "space_group": "R3", "property": "large polarons", "method": {"name": "r²SCAN, by Fröhlich's model and Feynman's solution of it, from the band masses, the Born charges and the vibrations at Γ", "program": "dft", "known_error": "In our tests on six simple semiconductors and halides, the electrons' coupling lay within 20% of the value that follows from measurements in five (listed by Devreese, arXiv:cond-mat/0004497) and was half of it in CuCl (whose measured phonon we took from memory), and holes, edges of d or f bands and compounds of Pb, Bi or Po weren't tested."}, "notes": ["Spin–orbit coupling is left out. Where an edge is made of the levels of Se, other than s levels, it can change that carrier's mass severalfold, and the other values change with the mass.", "Masses are in electron masses, at the polar phonons' energy from each band edge, and α is the Fröhlich coupling. The model leaves out short-range forces, which can trap a carrier whatever its α.", "Here k is in the reciprocal vectors of the cell that is given.", "The remaining notes are on the crystal's structure and ground state.", "The gap in r²SCAN is typically 20 to 30% too narrow, by our tests."], "values": {"electron_frohlich_coupling": 0.487, "electron_polaron_binding_meV": 14, "electron_polaron_mass_m_e": 0.2, "hole_frohlich_coupling": 1.3, "hole_polaron_binding_meV": 37, "hole_polaron_mass_m_e": 1.1, "mean_longitudinal_polar_phonon_meV": 28}, "structure": {"cell": {"a": 6.867, "c": 19.353}, "sites": [["Zn", "9b", 0.0062, 0.315, 0], ["Ga", "3a", 0, 0, 0.1646], ["Ga", "3a", 0, 0, 0.5009], ["Se", "3a", 0, 0, 0.2908], ["Se", "3a", 0, 0, 0.6273], ["Se", "3a", 0, 0, 0.9475], ["Se", "9b", 0.0045, 0.3365, 0.4604]], "relaxed_in": "r²SCAN", "starting_structure": "a calculated one, made by putting other elements into a structure from the Materials Project or the Crystallography Open Database and relaxing it with the learned potential PET-OMat"}, "ground_state": {"method": "r²SCAN", "program": "dft", "energy_above_hull_meV_per_atom": 23, "magnetic_order": "none"}, "notes_on_the_results": {"notes": ["ε∞ is 6.47 and ε₀ is 9.69, and 1/ε∞ − 1/ε₀, as a mean over directions, is 0.0513. The longitudinal polar modes that screen most lie between 16 and 34 meV.", "Electrons, at Γ: the conductivity mass is 0.18, and α uses ⟨√m⟩² = 0.18. Summed over the polar modes, α is 0.49, and with a mean phonon of 28 meV the length √(ħ/2mω) is 27.8 Å. The polaron is bound by 13.6 meV, and its mass is 0.20.", "Holes, at a point near k = (0.05, 0.02, 0): the conductivity mass is 0.76, and α uses ⟨√m⟩² = 1.3. Summed over the polar modes, α is 1.30, and with a mean phonon of 28 meV the length √(ħ/2mω) is 10.3 Å. The polaron is bound by 36.7 meV, and its mass is 1.1. With the band's anisotropy, the coupling adds to the polaron's mass, to first order, as α = 2.19 would in a round band. By direction and band, the masses run from about 0.24 to 4.8 or more, so one mass stands for them only roughly.", "Each band within 0.12 eV of an edge is calculated out to 0.4 Å⁻¹ from it, and interpolated smoothly between the calculated directions. The conductivity mass is from the carriers' mean squared speed in those bands, by Boltzmann's weights. Their kT is set to two fifths of the phonons' energy, so that a parabolic band's current would be carried at that energy.", "For the coupling and the range of masses, a band is taken as a parabola in each direction, which understates α and the polaron's mass where it flattens further out. Where it doesn't reach the phonons' energy, the parabola is fitted where it comes nearest to that, and is rough. In the coupling, a split-off band counts by its Boltzmann factor at 300 K, or is left out if it's over 0.04 eV away and flat in some direction. A polaron's mass is the conductivity mass times the factor that Feynman's whole solution gives for the ellipsoid that best fits its band."]}, "run_times": {"this_property": ["r²SCAN DFPT Γ-point phonons, permittivity and Born charges with their ground state (11 atoms, 4×4×4 k-mesh, further k-points of its own for the field's response): 82 s on 16 vCPUs (AMD EPYC).", "r²SCAN single point with band energies, 2 runs (11 atoms, 50 k-points): 14 s (bands at 77 k-points) and 63 s (bands at 393 k-points) on 16 vCPUs (AMD EPYC).", "r²SCAN single point with band energies (11 atoms, 50 k-points, bands at 1 k-point): 14 s on 4 vCPUs (AMD EPYC).", "Together these used 43 vCPU-minutes."]}}